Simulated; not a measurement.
{"formula": "LaPt2Si2", "space_group": "P4/nmm", "property": "plasma frequency and Fermi velocity", "method": {"name": "r²SCAN", "program": "The DFT code and BoltzTraP2 26.3.1", "known_error": "In our tests on 28 metals, its plasma frequencies missed the measured ones by 13% in the median and were mostly too high, most of all in the magnets Fe and FeSn, at 1.7 and 2.6 times the measured."}, "notes": ["BoltzTraP2 interpolated the bands from 288 irreducible k-points. The sums over the Fermi surface are at 300 K, without spin–orbit coupling. The plasma frequency is Drude's, unscreened. All electrons are taken to have one mean free path λ, which isn't calculated. Correlations that make electrons heavier are left out."], "values": {"plasma_frequency_eV": 4.56, "rms_fermi_velocity_1e5_m_per_s": 5.34, "resistivity_times_mean_free_path_1e-16_ohm_m2": 13.5, "lowest_plasma_frequency_eV": 2.37, "highest_plasma_frequency_eV": 5.33, "resistivity_times_mean_free_path_along_best_axis_1e-16_ohm_m2": 10.1, "resistivity_times_mean_free_path_along_worst_axis_1e-16_ohm_m2": 42.1}, "structure": {"origin_choice": 2, "cell": {"a": 4.31, "c": 9.849}, "sites": [["La", "2c", 0.25, 0.25, 0.2565], ["Pt", "2a", 0.75, 0.25, 0], ["Pt", "2c", 0.25, 0.25, 0.6197], ["Si", "2b", 0.75, 0.25, 0.5], ["Si", "2c", 0.25, 0.25, 0.8718]], "relaxed_in": "r²SCAN", "starting_structure": "a calculated one from the Materials Project"}, "ground_state": {"method": "r²SCAN", "program": "dft", "energy_above_hull_meV_per_atom": 0, "magnetic_order": "none"}, "notes_on_the_results": {"notes": ["The plasma frequency is 5.33 eV in the ab plane and 2.37 along c, with a root mean square of 4.56.", "The resistivity times λ is 10.1 × 10⁻¹⁶ Ω m² in the ab plane and 42.1 along c, with a harmonic mean of 13.5."]}, "run_times": {"this_property": ["r²SCAN single point with band energies (10 atoms, 256 k-points, bands at 50 k-points): 8 s on 4 vCPUs (AMD EPYC).", "r²SCAN single point with band energies, 4 runs (10 atoms, 256 k-points): from 8 s (bands at 126 k-points) to 17 s (bands at 288 k-points) on 16 vCPUs, summing to 46 s.", "BoltzTraP2, band interpolation and Boltzmann transport, 3 runs (10 atoms): from 3 s (7 bands, 126 irreducible k-points) to 4 s (6 bands, 50 irreducible k-points) on 4 vCPUs (AMD EPYC), summing to 10 s.", "Together these used 13 vCPU-minutes."]}}